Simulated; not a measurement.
{"formula": "CoPt2Cu", "space_group": "R-3m", "property": "magnetic ground state among collinear orders", "method": {"name": "r²SCAN", "program": "dft", "known_error": "On metals of V to Ni other than oxides and halides in our tests, it told rightly whether a magnet has a net moment or is an antiferromagnet in 82 of 96, made strong magnets' net moments 14% too large on average, and gave moments to 13 of 22 that have no magnetic order. Its competing phases and elements may have used any of our builds. Put on one zero, their energies agreed within 0.13 meV per atom in nine of ten, but about one magnetic run in fifty ended in another state."}, "notes": ["The moments are spins alone, and a site's is that within a sphere whose radius is about 0.4 of its atom's shortest bond.", "The values with spin–orbit coupling rest on a further run, with no atom moved and the spins started along c. All the others leave it out.", "Moments that are too large can reverse the polarisation's sign, as they do in iron.", "r²SCAN puts the magnetic metals Cr, Fe and Co too low in energy beside many of their compounds, so one that has been made can seem unstable, most of all where that element is among its competing phases.", "In our tests r²SCAN made most magnetic metals' net moments too large, a few by over half. A weak moment can be several times too large, and even a large one may not be real."], "caution": "Some of these results are doubtful; see the notes after them.", "values": {"magnetic_order": "ferromagnetic", "kind_of_order_is_decided_in_this_method": true, "net_moment_μB_per_formula_unit": 2.43, "magnetisation_T": 0.52, "site_moments_μB": {"Co": 2.12, "Pt": 0.21, "Cu": 0.03}, "spin_polarisation_at_fermi_level_percent": -52, "with_spin_orbit": {"sizes_of_spin_moments_μB": {"Co": 2.1, "Pt": 0.19}, "net_spin_moment_μB_per_formula_unit": 2.36}, "without_it_on_the_same_k_points": {"sizes_of_spin_moments_μB": {"Co": 2.12, "Pt": 0.2}, "net_spin_moment_μB_per_formula_unit": 2.4}, "list_of_orders": [{"order": "parallel spins", "energy_meV_per_magnetic_atom": 0}, {"order": "spins opposed in none of the Co–Co pairs at 2.70 Å, none at 4.68 Å and half at 8.69 Å", "energy_meV_per_magnetic_atom": 10.1}, {"order": "spins opposed in none of the Co–Co pairs at 2.70 Å, none at 4.68 Å and all at 8.69 Å", "energy_meV_per_magnetic_atom": 29}, {"order": "spins opposed in 1/3 of the Co–Co pairs at 2.70 Å, 2/3 at 4.68 Å and 5/6 at 8.69 Å", "energy_meV_per_magnetic_atom": 112}]}, "structure": {"cell": {"a": 2.708, "c": 25.597}, "sites": [["Co", "3a", 0, 0, 0], ["Pt", "6c", 0, 0, 0.2509], ["Cu", "3b", 0, 0, 0.5]], "relaxed_in": "r²SCAN", "starting_structure": "a calculated one from the Alexandria database"}, "ground_state": {"method": "r²SCAN", "program": "dft", "energy_above_hull_meV_per_atom": 60}, "notes_on_the_results": {"notes": ["By their coarse meshes of k-points, the list's energies can be several meV off.", "The polarisation is averaged over about 0.1 eV, and is negative since it favours the minority spin.", "The crystal lies 60 meV per atom above another structure of this formula, one from Alexandria in space group P4/mmm.", "This is the lowest state found from eight collinear starts. The list's distances and energies, per Co, are from rougher runs with fewer k-points, on the structure relaxed from parallel spins. With the two compared states relaxed and with the full k-points, the best other state of short period (spins opposed in none of the pairs at 2.70 Å, none at 4.68 Å and all at 8.69 Å) lies 23 meV per Co higher. An order that turns over less often, as with two layers up and two down, or unevenly, as with one spin in four, lies closer to parallel spins, at +11.7 meV per Co with the full k-points, but isn't counted as the best other state. The list leaves out further states, from +158 up."]}}